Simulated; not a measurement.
{"formula": "MoSe2", "space_group": "P6_3/mmc", "property": "a dopant's or impurity's charge states, levels and formation energy", "of": {"defect": "Bi on Mo's site"}, "series": ["Guests on Mo's site in MoSe2 (P6_3/mmc)", "Bi on Mo's site in different crystals"], "results": {"r²SCAN+rVV10": {"method": {"name": "r²SCAN+rVV10 supercell at one k-point, searched from several starting structures in PBEsol, corrected for its size, and set against HSE06's band edges, with the energies of the states that are stable or nearly so from a larger supercell of 114 atoms at four k-points", "program": "VASP 6.6.1 for the supercells and the alignment of the band edges, and our DFT code for the host's permittivities, gap in HSE06 and competing phases, with our own scripts for the search, the relaxations and the size correction", "known_error": "As it's run here, 16 levels of single donors were 0.12 eV from measured ones on average, or 39% of their mean depth. It gave no value for 4 more, which may be the harder ones. The tests of the method as it's run here weren't blind: the calculation, and our rules for which values count, were refined after results on those cases had been seen, though nothing was fitted to them. With earlier builds and no larger supercell, a blind test missed our pass mark on 20 donors, whose depths were 0.15 eV from measured ones on average (75% of the mean depth). Formation energies were checked only for 8 interstitial 3d metals in Si, and were 0.43 eV (16%) from measured ones on average, and mostly too low.", "formation_energies": "They are VASP's, all lowered by 0.01 eV, which is our DFT code's difference from it on single points at a charge of −1, each with its own elements. That is because VASP's PAW files here are lighter."}, "values": {"host_band_gap_in_HSE06_eV": 1.39, "stable_charges": [1, 0, -1, -2, -3], "transition_levels": [{"charges": "+1/0", "above_valence_band_eV": 0.13, "below_conduction_band_eV": 1.26}, {"charges": "0/-1", "above_valence_band_eV": 0.47, "below_conduction_band_eV": 0.93}, {"charges": "-1/-2", "above_valence_band_eV": 1.07, "below_conduction_band_eV": 0.32}, {"charges": "-2/-3", "above_valence_band_eV": 1.39, "below_conduction_band_eV": 0.01}], "formation_energy_with_fermi_level_at_valence_band_top_eV": {"+1": 3.83, "0": 3.96, "-1": 4.42, "-2": 5.5, "-3": 6.88}, "formation_energy_with_fermi_level_in_mid_gap_eV": 3.73, "growth_for_these_energies": {"favours_the_defect": "most", "chemical_potentials_from_elements_at_0_K_eV": {"Bi": -1.09, "Mo": -2.27}, "in_equilibrium_with": ["elemental Se", "solid Bi₂Se₃ from the Materials Project"]}, "unpaired_electrons": {"+1": 2, "0": null, "-1": null, "-2": 1, "-3": 0}, "capture_of_a_carrier": {"check_of_the_relaxation_energy": {"method": "r²SCAN+rVV10 in VASP, on its own structures, corrected for each cell's size", "in_the_first_supercell_at_one_k_point_eV": 0.03, "in_114_atoms_with_four_k_points_eV": 0.04}, "charge_before": 0, "captures": "electron", "zero_phonon_line_eV": 0.93, "relaxation_energy_eV": 0.03, "mean_phonon_energy_meV": null, "huang_rhys_factor": null, "classical_barrier_to_nonradiative_capture_eV": null, "emission_peak_if_radiative_eV": 0.9, "emission_width_at_300_K_eV": 0.09}}, "bader_charges": {"method": "Bader's partition of r²SCAN+rVV10's density in our DFT code, on VASP's structures and spins, in units of e. They are usually much smaller than formal charges.", "by_the_cell's_charge": {"+1": {"guest": 1.1, "atom_that_it_replaces": 1.07, "nearest_neighbours": [{"element": "Se", "count": 6, "mean_charge": -0.51, "in_the_perfect_crystal": -0.53}]}, "0": {"guest": 1.06, "atom_that_it_replaces": 1.07, "nearest_neighbours": [{"element": "Mo", "count": 2, "mean_charge": 1.03, "in_the_perfect_crystal": 1.07}, {"element": "Se", "count": 6, "mean_charge": -0.54, "in_the_perfect_crystal": -0.53}]}, "−1": {"guest": 1.04, "atom_that_it_replaces": 1.07, "nearest_neighbours": [{"element": "Mo", "count": 2, "mean_charge": 1.02, "in_the_perfect_crystal": 1.07}, {"element": "Se", "count": 6, "mean_charge": -0.58, "in_the_perfect_crystal": -0.53}]}, "−2": {"guest": 1.04, "atom_that_it_replaces": 1.07, "nearest_neighbours": [{"element": "Mo", "count": 2, "mean_charge": 1.0, "in_the_perfect_crystal": 1.07}, {"element": "Se", "count": 6, "mean_charge": -0.63, "in_the_perfect_crystal": -0.53}]}, "−3": {"guest": 1.04, "atom_that_it_replaces": 1.07, "nearest_neighbours": [{"element": "Mo", "count": 4, "mean_charge": 1.0, "in_the_perfect_crystal": 1.07}, {"element": "Se", "count": 6, "mean_charge": -0.67, "in_the_perfect_crystal": -0.53}]}}}, "second_code": {"method": "Our DFT code repeated the stable states in r²SCAN+rVV10 as single points on VASP's structures and spins, with its own PAW files and its own energies of the elements. It then searched each for a lower electronic state, with the spin free and the atoms held. The structures, the band edges, any change in a larger supercell and any hydrogen-like estimate are taken from the first calculation, so those aren't checked.", "levels_above_valence_band": {"(+1/0)": {"VASP_eV": 0.13, "dft_eV": 0.14, "difference_as_percent_of_the_gap": 0.9}, "(0/−1)": {"VASP_eV": 0.47, "dft_eV": 0.48, "difference_as_percent_of_the_gap": 0.7}, "(−1/−2)": {"VASP_eV": 1.07, "dft_eV": 1.08, "difference_as_percent_of_the_gap": 0.6}, "(−2/−3)": {"VASP_eV": 1.39, "dft_eV": 1.39, "difference_as_percent_of_the_gap": 0.5}}, "formation_energy_from_the_elements_in_mid_gap": {"VASP_eV": 4.91, "dft_eV": 4.9, "difference_as_percent": -0.1}, "search_by_charge": {"+1": "It found no state more than 0.05 eV lower.", "0": "It found no state more than 0.05 eV lower.", "−1": "It found no state more than 0.05 eV lower.", "−2": "It found no state more than 0.05 eV lower.", "−3": "It found no state more than 0.05 eV lower."}}, "g0w0": {"method": "Our DFT code ran G₀W₀ from r²SCAN, without spin–orbit coupling, on the host's own cell, with a k-mesh of 5×5×2, and on the defect's closed shells, with the supercell's 54 sites and one k-point. A closed shell's quasiparticle gives the level with the atoms held, and our own code corrects that for the cell's size, taking its charge as a point. It also adds the change that treating the layers as dielectric slabs makes to r²SCAN+rVV10's level in that cell. VASP's energy of the relaxation that follows is added where an electron leaves, and subtracted where one arrives. A level that takes several electrons at once is the mean of its steps. These levels weren't converged in the cell's size or checked against measurements, and a d or f level can depend strongly on the functional from which G₀W₀ starts.", "host's_gap_eV": 1.3, "levels": {"(0/−1)": {"r²SCAN+rVV10's_level_as_percent_of_HSE06's_gap": 34, "G₀W₀'s_level_above_its_valence_band_eV": 0.44, "as_percent_of_its_gap": 33, "steps": [{"from_charge": -1, "to_charge": 0, "G₀W₀'s_level_with_the_atoms_held_eV": 0.51, "r²SCAN+rVV10's_relaxation_energy_eV": 0.03, "change_in_a_larger_supercell_eV": -0.1}]}, "(−1/−2)": {"r²SCAN+rVV10's_level_as_percent_of_HSE06's_gap": 77, "G₀W₀'s_level_above_its_valence_band_eV": 1.07, "as_percent_of_its_gap": 82, "steps": [{"from_charge": -1, "to_charge": -2, "G₀W₀'s_level_with_the_atoms_held_eV": 1.09, "r²SCAN+rVV10's_relaxation_energy_eV": 0.07, "change_in_a_larger_supercell_eV": 0.05}]}, "(−2/−3)": {"r²SCAN+rVV10's_level_as_percent_of_HSE06's_gap": 99, "doubt": "Our DFT code warned of this quasiparticle, or it mixes several of r²SCAN's orbitals.", "G₀W₀'s_level_above_its_valence_band_eV": 1.49, "as_percent_of_its_gap": 115, "steps": [{"from_charge": -3, "to_charge": -2, "G₀W₀'s_level_with_the_atoms_held_eV": 1.45, "r²SCAN+rVV10's_relaxation_energy_eV": 0.04, "change_in_a_larger_supercell_eV": 0.01}]}}}}, "HSE06": {"method": {"name": "HSE06 supercell at one k-point, with the atoms relaxed from where r²SCAN+rVV10 left them after a search in PBEsol, and corrected for its size, with r²SCAN+rVV10's changes of energy in a larger supercell of 114 atoms at four k-points", "program": "Our DFT code, after the semilocal runs in VASP 6.6.1, with our own scripts for the search, the relaxations and the size correction", "known_error": "As it's run here, 19 levels of single donors were 0.10 eV from measured ones on average, or 32% of their mean depth. It gave no value for 1 more, which may be the harder ones. The tests of the method as it's run here weren't blind: the calculation, and our rules for which values count, were refined after results on those cases had been seen, though nothing was fitted to them. With an earlier build of VASP, no larger supercell and the atoms held, a blind test missed our pass mark on 20 donors, whose depths were 0.13 eV from measured ones on average (59% of the mean depth)."}, "values": {"host_band_gap_eV": 1.41, "stable_charges": [1, 0, -1, -2, -3], "transition_levels": [{"charges": "+1/0", "above_valence_band_eV": 0.09, "below_conduction_band_eV": 1.32}, {"charges": "0/-1", "above_valence_band_eV": 0.42, "below_conduction_band_eV": 0.99}, {"charges": "-1/-2", "above_valence_band_eV": 1.02, "below_conduction_band_eV": 0.4}, {"charges": "-2/-3", "above_valence_band_eV": 1.36, "below_conduction_band_eV": 0.05}], "capture_of_a_carrier": {"check_of_the_relaxation_energy": {"method": "r²SCAN+rVV10 in VASP, on its own structures, corrected for each cell's size", "in_the_first_supercell_at_one_k_point_eV": 0.03, "in_114_atoms_with_four_k_points_eV": 0.04}, "charge_before": 0, "captures": "electron", "zero_phonon_line_eV": 0.99, "relaxation_energy_eV": 0.03, "mean_phonon_energy_meV": null, "huang_rhys_factor": null, "classical_barrier_to_nonradiative_capture_eV": null, "emission_peak_if_radiative_eV": 0.96, "emission_width_at_300_K_eV": 0.09}}}, "DD-RSH-CAM": {"method": {"name": "DD-RSH-CAM supercell at one k-point, with the atoms relaxed from where r²SCAN+rVV10 left them after a search in PBEsol, and corrected for its size, with r²SCAN+rVV10's changes of energy in a larger supercell of 114 atoms at four k-points", "program": "Our DFT code, after the semilocal runs in VASP 6.6.1, with our own scripts for the search, the relaxations and the size correction", "known_error": "As it's run here, 20 levels of single donors were 0.15 eV from measured ones on average, or 50% of their mean depth, and mostly too deep. The tests of the method as it's run here weren't blind: the calculation, and our rules for which values count, were refined after results on those cases had been seen, though nothing was fitted to them. With an earlier build of VASP, no larger supercell and the atoms held, a blind test missed our pass mark on 17 donors, whose depths were 0.19 eV from measured ones on average (79% of the mean depth)."}, "values": {"host_band_gap_eV": 1.38, "stable_charges": [1, 0, -1, -2, -3], "transition_levels": [{"charges": "+1/0", "above_valence_band_eV": 0.12, "below_conduction_band_eV": 1.27}, {"charges": "0/-1", "above_valence_band_eV": 0.44, "below_conduction_band_eV": 0.94}, {"charges": "-1/-2", "above_valence_band_eV": 1.02, "below_conduction_band_eV": 0.37}, {"charges": "-2/-3", "above_valence_band_eV": 1.37, "below_conduction_band_eV": 0.02}], "capture_of_a_carrier": {"check_of_the_relaxation_energy": {"method": "r²SCAN+rVV10 in VASP, on its own structures, corrected for each cell's size", "in_the_first_supercell_at_one_k_point_eV": 0.03, "in_114_atoms_with_four_k_points_eV": 0.04}, "charge_before": 0, "captures": "electron", "zero_phonon_line_eV": 0.94, "relaxation_energy_eV": 0.03, "mean_phonon_energy_meV": null, "huang_rhys_factor": null, "classical_barrier_to_nonradiative_capture_eV": null, "emission_peak_if_radiative_eV": 0.91, "emission_width_at_300_K_eV": 0.09}}}}, "agreement": "The functionals r²SCAN+rVV10, HSE06 and DD-RSH-CAM agree that this defect can turn positive (a donor level) or negative (an acceptor level), and that it is stable at a charge of +1, 0, −1, −2 and −3. A level counts here however deep it is, and needn't dope the crystal. Of the levels that can be compared, (−1/−2) differs most: r²SCAN+rVV10, HSE06 and DD-RSH-CAM put it 77%, 72% and 74% of the way up their gaps, and differ by 5% of the gap. These results aren't independent: the hybrids start from r²SCAN+rVV10's structures and spins, or from each other's, and try no other charge, and r²SCAN+rVV10 takes HSE06's band edges.", "formation_energy_from_the_elements_in_mid_gap": {"about": "The guest comes from its element at 0 K, and any atom that it replaces returns to its own, so no compound limits their chemical potentials. The Fermi level is in the middle of HSE06's gap, and each method has its own lowest charge there. The elements have r²SCAN's structures and magnetic orders in each method, but for weak moments and moves worth under 0.05 eV, and any change that r²SCAN found in a larger supercell is added in each. Unless it's noted otherwise, the r²SCAN and rev-vdW-DF2 values are VASP's, shifted by our DFT code's difference from it on single points in r²SCAN. The HSE06 value comes from the same code and supercells as its levels, with no dispersion forces. The rev-vdW-DF2 value comes from single points in VASP on r²SCAN's structures and spins, at each charge within 0.5 eV of the lowest in r²SCAN. HSE06's and rev-vdW-DF2's formation energies haven't been checked against measurements. HSE06's value rests on elemental Mo, and a hybrid is poorly suited to a metal with partly filled d bands.", "r²SCAN+rVV10": {"program": "VASP, shifted towards our DFT code", "charge": -1, "energy_eV": 4.9}, "HSE06": {"program": "our DFT code", "charge": -1, "energy_eV": 5.04, "by_charge_with_fermi_level_at_valence_band_top_eV": {"+1": 5.23, "0": 5.33, "−1": 5.75, "−2": 6.76, "−3": 8.13}}, "rev-vdW-DF2": {"program": "VASP, shifted towards our DFT code", "charge": -1, "energy_eV": 4.59}, "agreement": {"on_the_sign": "they agree", "spread_eV": 0.45, "spread_as_percent_of_the_mean_size": 9}}, "explaining_quantities": {"about": "These are for the first supercell, and the charges that came out stable, except those whose energy is only an estimate. Each functional relaxes from the last one's structure, and stops once it's predicted to gain under 8 meV more (16 in r²SCAN, after its first step), so distances may be a few hundredths of an Å off its own minimum, or still the last one's. One k-point can split bonds that should be equal, by as much as 6% for a soft centre in a narrow gap, and so a splitting of that size doesn't show a real distortion. A guest's move off its site may be false too. Orbitals are Kohn–Sham ones at the supercell's one k-point, which misses the band edges, and count from that functional's own valence-band top with no correction for the cell's charge, so they aren't transition levels. The nearest atoms needn't all be bonded.", "host_band_edges_on_r²SCAN+rVV10's_structure_with_the_mean_potentials_aligned": {"r²SCAN+rVV10": {"valence_band_top_eV": 0.0, "conduction_band_bottom_eV": 0.98}, "HSE06": {"valence_band_top_eV": -0.24, "conduction_band_bottom_eV": 1.15}}, "host_static_permittivity_in_r²SCAN_principal_values": [6.8, 16.4, 16.4], "r²SCAN+rVV10": {"moments_and_shares": "within VASP's atomic spheres", "nearest_atoms_of_the_replaced_atom_Å": {"Se": [2.52, 2.52, 2.53, 2.53, 2.53, 2.53]}, "by_charge": {"+1": {"nearest_atoms_Å": {"Se": [2.72, 2.72, 2.73, 2.73, 2.76, 2.75], "Mo": [3.36, 3.37]}, "guest_off_its_site_Å": 0.07, "largest_move_of_a_host_atom_Å": 0.25, "the_cell's_moment_μB": 2, "moment_on_the_guest_μB": 0.01, "highest_filled_orbital": {"eV": -0.31, "percent_on_the_guest": 1}, "lowest_empty_orbital": {"eV": 0.05, "percent_on_the_guest": 4}}, "0": {"is_settled": false, "nearest_atoms_Å": {"Se": [2.71, 2.71, 2.72, 2.72, 2.81, 2.81], "Mo": [3.22, 3.24]}, "guest_off_its_site_Å": 0.18, "largest_move_of_a_host_atom_Å": 0.27, "the_cell's_moment_μB": 1, "moment_on_the_guest_μB": 0.0, "highest_filled_orbital": {"eV": 0.0, "percent_on_the_guest": 4}, "lowest_empty_orbital": {"eV": 0.28, "percent_on_the_guest": 3}}, "-1": {"is_settled": false, "nearest_atoms_Å": {"Se": [2.72, 2.72, 2.72, 2.72, 2.82, 2.82], "Mo": [3.17, 3.17]}, "guest_off_its_site_Å": 0.24, "largest_move_of_a_host_atom_Å": 0.29, "the_cell's_moment_μB": 0, "highest_filled_orbital": {"eV": 0.36, "percent_on_the_guest": 3}, "lowest_empty_orbital": {"eV": 0.69, "percent_on_the_guest": 4}}, "-2": {"nearest_atoms_Å": {"Se": [2.75, 2.75, 2.75, 2.75, 2.82, 2.82], "Mo": [3.25, 3.25, 3.39, 3.39]}, "guest_off_its_site_Å": 0.15, "largest_move_of_a_host_atom_Å": 0.28, "the_cell's_moment_μB": 1, "moment_on_the_guest_μB": 0.01, "highest_filled_orbital": {"eV": 0.67, "percent_on_the_guest": 4}, "lowest_empty_orbital": {"eV": 0.94, "percent_on_the_guest": 3}}, "-3": {"nearest_atoms_Å": {"Se": [2.78, 2.78, 2.78, 2.78, 2.79, 2.79], "Mo": [3.36, 3.37, 3.37, 3.37, 3.42, 3.42]}, "guest_off_its_site_Å": 0.03, "largest_move_of_a_host_atom_Å": 0.29, "the_cell's_moment_μB": 0, "highest_filled_orbital": {"eV": 0.84, "percent_on_the_guest": 2}, "lowest_empty_orbital": {"eV": 1.21, "percent_on_the_guest": 0}}}}, "HSE06": {"moments_and_shares": "Hirshfeld's and Voronoi's, in our DFT code", "nearest_atoms_of_the_replaced_atom_Å": {"Se": [2.51, 2.51, 2.51, 2.51, 2.52, 2.52]}, "by_charge": {"+1": {"nearest_atoms_Å": {"Se": [2.72, 2.72, 2.72, 2.72, 2.75, 2.75], "Mo": [3.38, 3.39]}, "guest_off_its_site_Å": 0.06, "largest_move_of_a_host_atom_Å": 0.26, "the_cell's_moment_μB": 2, "moment_on_the_guest_μB": 0.05, "highest_filled_orbital": {"eV": -0.33, "percent_on_the_guest": 0}, "lowest_empty_orbital": {"eV": 0.37, "percent_on_the_guest": 4}}, "0": {"nearest_atoms_Å": {"Se": [2.7, 2.71, 2.71, 2.71, 2.81, 2.81], "Mo": [3.22, 3.24]}, "guest_off_its_site_Å": 0.18, "largest_move_of_a_host_atom_Å": 0.28, "the_cell's_moment_μB": 1, "moment_on_the_guest_μB": 0.02, "highest_filled_orbital": {"eV": -0.02, "percent_on_the_guest": 4}, "lowest_empty_orbital": {"eV": 0.68, "percent_on_the_guest": 4}}, "-1": {"nearest_atoms_Å": {"Se": [2.71, 2.71, 2.71, 2.71, 2.81, 2.81], "Mo": [3.18, 3.18]}, "guest_off_its_site_Å": 0.24, "largest_move_of_a_host_atom_Å": 0.3, "the_cell's_moment_μB": 0, "highest_filled_orbital": {"eV": 0.38, "percent_on_the_guest": 4}, "lowest_empty_orbital": {"eV": 1.1, "percent_on_the_guest": 5}}, "-2": {"nearest_atoms_Å": {"Se": [2.75, 2.75, 2.75, 2.75, 2.82, 2.82], "Mo": [3.24, 3.24, 3.4, 3.4]}, "guest_off_its_site_Å": 0.16, "largest_move_of_a_host_atom_Å": 0.3, "the_cell's_moment_μB": 1, "moment_on_the_guest_μB": 0.04, "highest_filled_orbital": {"eV": 0.78, "percent_on_the_guest": 5}, "lowest_empty_orbital": {"eV": 1.43, "percent_on_the_guest": 3}}, "-3": {"nearest_atoms_Å": {"Se": [2.78, 2.78, 2.78, 2.78, 2.79, 2.79], "Mo": [3.37, 3.37, 3.37, 3.38, 3.41, 3.42]}, "guest_off_its_site_Å": 0.03, "largest_move_of_a_host_atom_Å": 0.3, "the_cell's_moment_μB": 0, "highest_filled_orbital": {"eV": 1.01, "percent_on_the_guest": 4}, "lowest_empty_orbital": {"eV": 1.55, "percent_on_the_guest": 0}}}}, "DD-RSH-CAM": {"moments_and_shares": "Hirshfeld's and Voronoi's, in our DFT code", "nearest_atoms_of_the_replaced_atom_Å": {"Se": [2.51, 2.51, 2.52, 2.52, 2.52, 2.52]}, "by_charge": {"+1": {"nearest_atoms_Å": {"Se": [2.72, 2.72, 2.73, 2.73, 2.75, 2.75], "Mo": [3.38, 3.39]}, "guest_off_its_site_Å": 0.06, "largest_move_of_a_host_atom_Å": 0.26, "the_cell's_moment_μB": 2, "moment_on_the_guest_μB": 0.05, "highest_filled_orbital": {"eV": -0.32, "percent_on_the_guest": 0}, "lowest_empty_orbital": {"eV": 0.42, "percent_on_the_guest": 4}}, "0": {"nearest_atoms_Å": {"Se": [2.71, 2.71, 2.71, 2.72, 2.81, 2.81], "Mo": [3.23, 3.24]}, "guest_off_its_site_Å": 0.18, "largest_move_of_a_host_atom_Å": 0.29, "the_cell's_moment_μB": 1, "moment_on_the_guest_μB": 0.02, "highest_filled_orbital": {"eV": 0.02, "percent_on_the_guest": 4}, "lowest_empty_orbital": {"eV": 0.7, "percent_on_the_guest": 4}}, "-1": {"nearest_atoms_Å": {"Se": [2.72, 2.72, 2.72, 2.72, 2.81, 2.81], "Mo": [3.19, 3.19]}, "guest_off_its_site_Å": 0.24, "largest_move_of_a_host_atom_Å": 0.3, "the_cell's_moment_μB": 0, "highest_filled_orbital": {"eV": 0.38, "percent_on_the_guest": 4}, "lowest_empty_orbital": {"eV": 1.09, "percent_on_the_guest": 5}}, "-2": {"nearest_atoms_Å": {"Se": [2.75, 2.76, 2.76, 2.76, 2.82, 2.82], "Mo": [3.24, 3.25, 3.39, 3.41]}, "guest_off_its_site_Å": 0.16, "largest_move_of_a_host_atom_Å": 0.31, "the_cell's_moment_μB": 1, "moment_on_the_guest_μB": 0.04, "highest_filled_orbital": {"eV": 0.75, "percent_on_the_guest": 5}, "lowest_empty_orbital": {"eV": 1.4, "percent_on_the_guest": 3}}, "-3": {"nearest_atoms_Å": {"Se": [2.78, 2.78, 2.79, 2.79, 2.79, 2.79], "Mo": [3.37, 3.37, 3.38, 3.38, 3.42, 3.42]}, "guest_off_its_site_Å": 0.03, "largest_move_of_a_host_atom_Å": 0.31, "the_cell's_moment_μB": 0, "highest_filled_orbital": {"eV": 0.95, "percent_on_the_guest": 4}, "lowest_empty_orbital": {"eV": 1.55, "percent_on_the_guest": 0}}}}}, "structure": {"host": {"relaxed_in": "r²SCAN+rVV10", "relaxed_by": "our DFT code", "cell": {"a": 3.305, "c": 13.093}, "sites": [["Mo", "2c", "1/3", "2/3", 0.25], ["Se", "4f", "1/3", "2/3", 0.6234]], "starting_structure": "a calculated one from the Materials Project"}, "defect_in_r²SCAN+rVV10": {"supercell_vectors_Å": [[9.916, 0.0, 0.0], [4.958, 8.588, 0.0], [0.0, 0.0, 13.093]], "the_16_nearest_atoms_from_the_guest_by_charge_Å": {"+1": [["Se", -0.07, 2.11, 1.73], ["Se", -0.07, 2.11, -1.73], ["Se", 1.79, -1.13, -1.72], ["Se", 1.79, -1.13, 1.73], ["Se", -1.86, -1.09, 1.71], ["Se", -1.86, -1.09, -1.71], ["Mo", 1.61, 2.95, 0.0], ["Mo", 3.36, -0.09, 0.0], ["Mo", -1.73, 2.95, 0.0], ["Mo", 1.69, -2.99, 0.0], ["Mo", -3.46, -0.08, 0.0], ["Mo", -1.78, -2.97, 0.0], ["Se", 3.23, 1.86, -1.63], ["Se", 3.23, 1.86, 1.64], ["Se", -3.34, 1.87, 1.64], ["Se", -3.35, 1.87, -1.64]], "0, not settled": [["Se", -0.21, 2.07, -1.74], ["Se", -0.2, 2.07, 1.75], ["Se", 1.69, -1.2, -1.76], ["Se", 1.69, -1.2, 1.76], ["Se", -1.96, -1.12, -1.68], ["Se", -1.96, -1.11, 1.68], ["Mo", 3.22, -0.09, 0.0], ["Mo", 1.51, 2.87, 0.0], ["Mo", 1.6, -3.0, 0.0], ["Mo", -1.82, 2.89, 0.0], ["Mo", -1.91, -3.01, 0.0], ["Mo", -3.57, -0.12, 0.0], ["Se", 3.13, 1.83, -1.65], ["Se", 3.13, 1.83, 1.65], ["Se", -0.16, -3.88, -1.63], ["Se", -0.15, -3.88, 1.64]], "-1, not settled": [["Se", -0.26, 2.05, 1.77], ["Se", 1.65, -1.25, 1.77], ["Se", 1.64, -1.25, -1.78], ["Se", -0.26, 2.05, -1.77], ["Se", -1.98, -1.14, 1.66], ["Se", -1.98, -1.14, -1.66], ["Mo", 3.17, -0.15, 0.0], ["Mo", 1.45, 2.83, 0.0], ["Mo", 1.53, -3.05, 0.0], ["Mo", -1.87, 2.86, 0.0], ["Mo", -1.93, -3.04, 0.0], ["Mo", -3.61, -0.16, 0.0], ["Se", 3.07, 1.78, 1.65], ["Se", 3.07, 1.78, -1.65], ["Se", -3.5, 1.79, 1.63], ["Se", -3.5, 1.79, -1.63]], "-2": [["Se", -0.15, 2.08, 1.79], ["Se", 1.72, -1.17, -1.8], ["Se", -0.15, 2.09, -1.79], ["Se", 1.73, -1.17, 1.79], ["Se", -1.94, -1.12, 1.72], ["Se", -1.94, -1.12, -1.72], ["Mo", 1.53, 2.87, 0.0], ["Mo", 3.25, -0.11, 0.0], ["Mo", -1.78, 2.89, 0.0], ["Mo", 1.6, -2.99, 0.0], ["Mo", -1.84, -3.0, 0.0], ["Mo", -3.52, -0.1, 0.0], ["Se", 3.15, 1.82, 1.64], ["Se", 3.15, 1.82, -1.64], ["Se", -3.42, 1.84, 1.63], ["Se", -3.42, 1.84, -1.63]], "-3": [["Se", 0.02, 2.14, 1.77], ["Se", 1.86, -1.05, -1.78], ["Se", 1.87, -1.05, 1.78], ["Se", 0.02, 2.14, -1.78], ["Se", -1.83, -1.06, 1.82], ["Se", -1.83, -1.05, -1.82], ["Mo", -1.69, -2.9, 0.0], ["Mo", -3.37, -0.01, -0.01], ["Mo", 1.74, -2.89, 0.0], ["Mo", -1.63, 2.96, -0.01], ["Mo", 1.68, 2.97, 0.0], ["Mo", 3.42, -0.03, 0.0], ["Se", -3.27, 1.93, 1.63], ["Se", 0.03, -3.8, -1.63], ["Se", 0.03, -3.8, 1.63], ["Se", -3.27, 1.93, -1.64]]}}}, "notes": {"on all the methods": ["Charges from +1 to −3 were calculated, in a supercell of 54 atoms whose images lie 9.9 Å apart. There, at one mean-value k-point, away from Γ, VASP relaxed 51 defect structures with PBEsol, and then, with r²SCAN+rVV10, the best at each charge that the defect held. A relaxation stops, often at its first step in the second functional, once it is predicted to gain under 4 meV more in the first or 8 meV in the second (16 after its first step), and that gain is counted. One that runs out of steps may have up to 50 meV left. The size correction (after Kumagai and Oba) uses a static permittivity of 6.8 to 16.4 by axis. That correction takes the crystal as uniform, and served for the search's comparisons of sites, structures and spins in PBEsol and r²SCAN+rVV10, and for relaxation energies. For the formation energies and levels it was then replaced, in each functional and supercell, by a like correction for a Gaussian charge in a stack of dielectric slabs, one for each layer, with 0.6 Å of vacuum between them and the same overall permittivities. That includes a dipole across the nearest gap between layers, whose size was matched to the far atoms' potentials. None of the tests against measurements used the slabs. Of the structures in PBEsol, 28 began from random distortions, at charges of +1, 0, −1, −2 and −3. Where PBEsol left other forms near the best there, the lowest few were relaxed in r²SCAN+rVV10 too. That stage found no clearly lower state that is counted.", "At a charge of −1 the larger supercell changed the energy by far more than is usual, so the two cells may have relaxed to different structures, and the energies and levels there are less sure.", "Only the nearest neighbours are listed, so longer bonds may be left out.", "Every value leaves out spin–orbit coupling, which in r²SCAN+rVV10 hardly changes the host's gap.", "The host was relaxed with its symmetry kept. On a coarser k-mesh that both codes took, VASP's gap with the supercell's PAW files differs from our DFT code's in HSE06 by −0.001 eV (−0.1%), and in DD-RSH-CAM by +0.014 eV (+1.0%).", "DD-RSH-CAM's share of exact exchange comes from the electronic permittivity in r²SCAN, and wasn't made self-consistent. Fitted to the screening in the random-phase approximation on r²SCAN's bands, its inverse range is 1.35 Å⁻¹.", "The search can still miss a lower structure. In 91 settled defects of a random sample, twelve further random starting structures at each charge that they held lowered the least energy at some Fermi level by over 0.1 eV in 11, in r²SCAN's first supercell. The median of those falls was 0.4 eV (17% of the gap), and the largest 1.9 eV. Counting unstable charges too, 27 of 424 states fell by over 0.1 eV. This record's values include no such further random structures.", "To scale any error here, 0.1 eV is 7.2% of this crystal's gap in HSE06. The tests and other runs of ours that the methods' notes cite mostly used earlier builds of the programs."], "on r²SCAN+rVV10": ["Aligned by the mean electrostatic potential, HSE06's valence-band top lies 0.24 eV below r²SCAN+rVV10's, and its conduction-band bottom 0.18 eV above r²SCAN+rVV10's, whose gap is 0.98 eV with the supercell's settings. Unless it is said below, a deep level stays put while those edges move, so its depth changes by that edge's shift.", "With r²SCAN+rVV10, VASP also relaxed the states that are stable or nearly so in a larger supercell, of 114 atoms whose images lie 14.4 Å apart, and corrected them likewise. That changed their energies by −0.28 eV at +1, −0.40 eV at 0, −0.50 eV at −1, −0.45 eV at −2 and −0.45 eV at −3. In that cell they and the perfect crystal were last relaxed with four k-points in place of one, which by itself changed their energies by up to 0.04 eV. The results include those changes, while the structures and the relaxation that follows a capture are the first cell's. Any other charge takes the change of the nearest one that was repeated. Counting from the valence-band top, the first cell alone gave (+1/0) at 0.25 eV; (0/−1) at 0.57 eV; (−1/−2) at 1.03 eV; (−2/−3) at 1.38 eV. A still larger cell might move (+1/0), (0/−1) and the formation energy by up to as much again, either way.", "At a charge of +1, with two unpaired electrons and 76% of the atoms' spin on five Mo, it has 6 Se at 2.72 to 2.76 Å, where Mo had 6 Se at 2.53 Å. At a charge of 0, with one unpaired electron and 80% of the atoms' spin on four Mo, it has 6 Se at 2.71 to 2.81 Å and 2 Mo at 3.23 Å, where Mo had 6 Se at 2.53 Å and 2 Mo at 3.31 Å. At a charge of −1, it has 6 Se at 2.72 to 2.82 Å and 2 Mo at 3.17 Å, where Mo had 6 Se at 2.53 Å and 2 Mo at 3.31 Å. At a charge of −2, with one unpaired electron and 56% of the atoms' spin on two Mo, it has 6 Se at 2.75 to 2.82 Å and 2 Mo at 3.25 Å, where Mo had 6 Se at 2.53 Å and 2 Mo at 3.31 Å. At a charge of −3, it has 6 Se at 2.78 Å and 4 Mo at 3.37 Å, where Mo had 6 Se at 2.53 Å and 4 Mo at 3.31 Å.", "At a charge of 0 the defect can capture an electron from the conduction-band bottom, which frees 0.93 eV. The atoms then move, by 1.3 amu^½ Å in mass-weighted distance, and give 0.03 eV to phonons, so the emission peaks at 0.90 eV. They relax too little within the cell for the phonons' energy to be told from noise, but by a classical estimate the band is 0.09 eV wide at half its height at 300 K. As it came, that energy is 25 meV, for a Huang–Rhys factor of 1.2, which is only for information. The two states' parabolas cross 6.8 eV up, which is the classical barrier to capture without light. Any error in HSE06's gap passes into these energies. With so little relaxation the barrier can't be told from noise either. In our tests of an earlier version of this method in GaN, emission peaks were 0.15 to 0.9 eV too low, or 4 to 26% of its gap.", "Each layer's mean position in its plane was held, since in a supercell one defect can make whole layers slide, as it couldn't in a large crystal. The spin isn't settled, since in the first supercell, with three unpaired electrons the charge of 0 lies only about 0.05 eV higher than with one; and with two unpaired electrons the charge of −1 lies only about 0.05 eV higher than with none. Spin–orbit coupling is left out, and could move a level in the 6p shell of Bi by half an eV or more, though hardly one in its 6s shell. That near the conduction-band bottom, and at so high a charge, (−2/−3) may not lie in the gap at all, given the error of the correction for the cell's size.", "The level (+1/0) lies inside r²SCAN's own valence band, and would leave the gap if it moved with that edge to HSE06's. The level (−2/−3) lies inside r²SCAN's own conduction band, and would leave the gap if it moved with that edge to HSE06's.", "The chemical potentials rest on energies at 0 K in r²SCAN+rVV10, by our DFT code, of the elements, the host and any competing phases, each relaxed within its symmetry and searched for lower magnetic states in small cells. Those phases were picked from lists of known and predicted crystals by earlier calculations and learned potentials' estimates, so one may have been missed. Unmeasured cells that seem to be only the host with a little of the guest weren't counted."], "on HSE06": ["Our DFT code then relaxed the perfect cell and seven of the defect's structures in HSE06, on the same lattice but without dispersion forces. The perfect cell's atoms moved by up to 0.02 Å, which gained 0.16 eV, and the defect's structures were given the same moves beforehand. The valence-band top and the gap of 1.41 eV are HSE06's by our DFT code for the crystal's own cell, whose atoms were relaxed likewise, but on a k-mesh and with its symmetry kept. That widened the gap by 0.02 eV.", "At each structure's end our DFT code searched for a lower electronic state, with the net spin free. The atoms were held in that search, so it can miss a state that is lower only once they have moved. For the states that count it found none more than 0.03 eV lower.", "With r²SCAN+rVV10, VASP also relaxed the states that are stable or nearly so in a larger supercell, of 114 atoms whose images lie 14.4 Å apart, and corrected them likewise. That changed their energies by −0.28 eV at +1, −0.40 eV at 0, −0.50 eV at −1, −0.45 eV at −2 and −0.45 eV at −3. In that cell they and the perfect crystal were last relaxed with four k-points in place of one, which by itself changed their energies by up to 0.04 eV. HSE06 wasn't run in that cell, and its energies at those charges are given the same changes. A still larger cell might move a level by up to as much again, either way. Any other charge takes the change of the nearest one that was repeated.", "As the Fermi level rises through the gap, the defect's charge goes from +1 to 0, then −1, then −2, then −3. (+1/0) lies 0.09 eV above the valence-band top and 1.32 eV below the conduction-band bottom. (0/−1) lies 0.42 eV above the valence-band top and 0.99 eV below the conduction-band bottom. (−1/−2) lies 1.02 eV above the valence-band top and 0.40 eV below the conduction-band bottom. (−2/−3) lies 1.36 eV above the valence-band top and 0.05 eV below the conduction-band bottom.", "Counting from the valence-band top, the study from r²SCAN+rVV10's energies, in HSE06's gap of 1.39 eV on r²SCAN's structure, has (+1/0) at 0.13 eV; (0/−1) at 0.47 eV; (−1/−2) at 1.08 eV; (−2/−3) at 1.38 eV.", "At a charge of +1, with two unpaired electrons and 71% of the atoms' spin on five Mo, it has 6 Se at 2.72 to 2.75 Å, where Mo had 6 Se at 2.51 Å. At a charge of 0, with one unpaired electron and 77% of the atoms' spin on four Mo, it has 6 Se at 2.70 to 2.81 Å and 2 Mo at 3.23 Å, where Mo had 6 Se at 2.51 Å and 2 Mo at 3.31 Å. At a charge of −1, it has 6 Se at 2.71 to 2.81 Å and 2 Mo at 3.18 Å, where Mo had 6 Se at 2.51 Å and 2 Mo at 3.31 Å. At a charge of −2, with one unpaired electron and 51% of the atoms' spin on two Mo, it has 6 Se at 2.75 to 2.82 Å and 2 Mo at 3.24 Å, where Mo had 6 Se at 2.51 Å and 2 Mo at 3.31 Å. At a charge of −3, it has 6 Se at 2.78 Å and 4 Mo at 3.37 Å, where Mo had 6 Se at 2.51 Å and 4 Mo at 3.31 Å.", "The defect's own relaxation in HSE06 gained 0.01 eV at +1, 0.01 eV at 0, 0.01 eV at −1, 0.01 eV at −2 and 0.01 eV at −3.", "At a charge of 0 the defect can capture an electron from the conduction-band bottom, which frees 0.99 eV. The atoms then move, by 1.2 amu^½ Å in mass-weighted distance, and give 0.03 eV to phonons, so the emission peaks at 0.96 eV. They relax too little within the cell for the phonons' energy to be told from noise, but by a classical estimate the band is 0.09 eV wide at half its height at 300 K. As it came, that energy is 27 meV, for a Huang–Rhys factor of 1.0, which is only for information. The two states' parabolas cross 8.3 eV up, which is the classical barrier to capture without light. Any error in HSE06's gap passes into these energies. With so little relaxation the barrier can't be told from noise either. This hybrid's light, as it's calculated here, wasn't checked against measurement.", "Each layer's mean position in its plane was held, since in a supercell one defect can make whole layers slide, as it couldn't in a large crystal. Spin–orbit coupling is left out, and could move a level in the 6p shell of Bi by half an eV or more, though hardly one in its 6s shell. That near the conduction-band bottom, and at so high a charge, (−2/−3) may not lie in the gap at all, given the error of the correction for the cell's size.", "The level (+1/0) lies so near the valence-band top that the charge +1 may not be stable."], "on DD-RSH-CAM": ["Our DFT code then relaxed the perfect cell and seven of the defect's structures in DD-RSH-CAM, on the same lattice but without dispersion forces. The perfect cell's atoms moved by up to 0.02 Å, which gained 0.14 eV, and the defect's structures were given the same moves beforehand. The valence-band top and the gap of 1.38 eV are DD-RSH-CAM's by our DFT code for the crystal's own cell, whose atoms were relaxed likewise, but on a k-mesh and with its symmetry kept. That widened the gap by 0.02 eV. DD-RSH-CAM's share of exact exchange falls from 100% at short range to 8% at long range, which is the inverse of the crystal's electronic permittivity, and is half way between at 0.4 Å. Where a band edge is made of d levels whose shell isn't full, DD-RSH-CAM's gap can be far too wide: by 1 to 3 eV in the monoxides from MnO to NiO (Liu et al., 2020, J. Phys.: Condens. Matter 32, 015502). In our tests it is 0.7 eV too wide in TiO₂, whose shell is empty, and in LiCoO₂, whose cobalt has no moment, it is 6.5 eV where HSE06 gives 4.2.", "At each structure's end our DFT code searched for a lower electronic state, with the net spin free. The atoms were held in that search, so it can miss a state that is lower only once they have moved. For the states that count it found none more than 0.03 eV lower.", "With r²SCAN+rVV10, VASP also relaxed the states that are stable or nearly so in a larger supercell, of 114 atoms whose images lie 14.4 Å apart, and corrected them likewise. That changed their energies by −0.28 eV at +1, −0.40 eV at 0, −0.50 eV at −1, −0.45 eV at −2 and −0.45 eV at −3. In that cell they and the perfect crystal were last relaxed with four k-points in place of one, which by itself changed their energies by up to 0.04 eV. DD-RSH-CAM wasn't run in that cell, and its energies at those charges are given the same changes. A still larger cell might move a level by up to as much again, either way. Any other charge takes the change of the nearest one that was repeated.", "As the Fermi level rises through the gap, the defect's charge goes from +1 to 0, then −1, then −2, then −3. (+1/0) lies 0.12 eV above the valence-band top and 1.27 eV below the conduction-band bottom. (0/−1) lies 0.44 eV above the valence-band top and 0.94 eV below the conduction-band bottom. (−1/−2) lies 1.02 eV above the valence-band top and 0.37 eV below the conduction-band bottom. (−2/−3) lies 1.37 eV above the valence-band top and 0.02 eV below the conduction-band bottom.", "Counting from the valence-band top, the study from r²SCAN+rVV10's energies, in HSE06's gap of 1.4 eV, has (+1/0) at 0.13 eV; (0/−1) at 0.47 eV; (−1/−2) at 1.08 eV; (−2/−3) at 1.38 eV. That puts (+1/0) 1.26 eV, (0/−1) 0.93 eV, (−1/−2) 0.32 eV and (−2/−3) 0.01 eV below HSE06's conduction-band bottom.", "At a charge of +1, with two unpaired electrons and 73% of the atoms' spin on five Mo, it has 6 Se at 2.72 to 2.75 Å, where Mo had 6 Se at 2.51 Å. At a charge of 0, with one unpaired electron and 75% of the atoms' spin on four Mo, it has 6 Se at 2.71 to 2.81 Å and 2 Mo at 3.23 Å, where Mo had 6 Se at 2.51 Å and 2 Mo at 3.31 Å. At a charge of −1, it has 6 Se at 2.72 to 2.81 Å and 2 Mo at 3.19 Å, where Mo had 6 Se at 2.51 Å and 2 Mo at 3.31 Å. At a charge of −2, with one unpaired electron and 58% of the atoms' spin on three Mo, it has 6 Se at 2.75 to 2.82 Å and 2 Mo at 3.25 Å, where Mo had 6 Se at 2.51 Å and 2 Mo at 3.31 Å. At a charge of −3, it has 6 Se at 2.79 Å and 4 Mo at 3.37 Å, where Mo had 6 Se at 2.51 Å and 4 Mo at 3.31 Å.", "The defect's own relaxation in DD-RSH-CAM gained 0.01 eV at +1, 0.01 eV at 0, 0.01 eV at −1, 0.01 eV at −2 and 0.01 eV at −3.", "At a charge of 0 the defect can capture an electron from the conduction-band bottom, which frees 0.94 eV. The atoms then move, by 1.3 amu^½ Å in mass-weighted distance, and give 0.03 eV to phonons, so the emission peaks at 0.91 eV. They relax too little within the cell for the phonons' energy to be told from noise, but by a classical estimate the band is 0.09 eV wide at half its height at 300 K. As it came, that energy is 27 meV, for a Huang–Rhys factor of 1.1, which is only for information. The two states' parabolas cross 7.1 eV up, which is the classical barrier to capture without light. Any error in DD-RSH-CAM's gap passes into these energies. With so little relaxation the barrier can't be told from noise either. This hybrid's light, as it's calculated here, wasn't checked against measurement.", "Each layer's mean position in its plane was held, since in a supercell one defect can make whole layers slide, as it couldn't in a large crystal. Spin–orbit coupling is left out, and could move a level in the 6p shell of Bi by half an eV or more, though hardly one in its 6s shell. That near the conduction-band bottom, and at so high a charge, (−2/−3) may not lie in the gap at all, given the error of the correction for the cell's size."]}, "run_times": ["HSE06 single point, with a search for lower states, in our DFT code, 2 runs (54 atoms): 291 to 351 s each on 8 vCPUs (AMD EPYC, Intel Xeon).", "HSE06 relaxation, with a search for lower states, in our DFT code, 8 runs (54 atoms): 194 to 4,120 s each on 8 vCPUs (AMD EPYC, Intel Xeon).", "HSE06 band edges of the host in our DFT code (6 atoms): 7 s on 16 vCPUs (AMD EPYC).", "HSE06 relaxation of the host's own cell in our DFT code (6 atoms): 10 s on 8 vCPUs (AMD EPYC).", "HSE06 band edges of the host in our DFT code (6 atoms): 25 s on 8 vCPUs (Intel Xeon).", "DD-RSH-CAM single point, with a search for lower states, in our DFT code, 2 runs (54 atoms): 350 to 367 s each on 8 vCPUs (AMD EPYC, Intel Xeon).", "DD-RSH-CAM relaxation, with a search for lower states, in our DFT code, 8 runs (54 atoms): 278 to 6,888 s each on 8 vCPUs (AMD EPYC, Intel Xeon).", "DD-RSH-CAM band edges of the host in our DFT code (6 atoms): 7 s on 16 vCPUs (AMD EPYC).", "DD-RSH-CAM relaxation of the host's own cell in our DFT code (6 atoms): 13 s on 8 vCPUs (AMD EPYC).", "DD-RSH-CAM band edges of the host in our DFT code (6 atoms): 30 s on 8 vCPUs (Intel Xeon).", "HSE06 single point of a reference in our DFT code, 2 runs (1 to 2 atoms): 11 to 16 s each on 8 vCPUs (AMD EPYC).", "r²SCAN+rVV10 single point, with a search for lower states, in our DFT code, 6 runs (54 atoms): 124 to 705 s each on 8 vCPUs (AMD EPYC, Intel Xeon).", "r²SCAN+rVV10 single point of a reference in our DFT code, 2 runs (1 to 2 atoms): 4 to 14 s each on 8 vCPUs (AMD EPYC, Intel Xeon).", "G₀W₀ of the host in our DFT code (6 atoms): 16 s on 16 vCPUs (AMD EPYC).", "G₀W₀ of a doped supercell in our DFT code, 2 runs (54 atoms): 92 to 113 s each on 16 vCPUs (AMD EPYC)."]}